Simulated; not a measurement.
{"formula": "Ag2Al2Se3S", "space_group": "C2", "property": "point defect", "of": {"defect": "Ag vacancy"}, "method": {"name": "DD-RSH-CAM supercell at one k-point, with the atoms held where r²SCAN left them after a search in PBEsol, and corrected for its size", "program": "VASP 6.6.1, with our DFT code for the band gap and the permittivities, and pydefect 0.10.1 for the correction", "known_error": "This sort of defect wasn't checked systematically, but donors' levels deeper than 0.1 eV were 0.4 eV from measured ones on average, and anion vacancies' 0.2 eV."}, "notes": ["Charges from +1 to −1 were calculated, in a supercell of 48 atoms whose images lie 10.9 Å apart. There, at one mean-value k-point, away from Γ, VASP relaxed six defect structures with PBEsol, and then, with r²SCAN, the best at each charge that the defect held. A relaxation stops, often at its first step in the second functional, once it is predicted to gain under 4 meV more in the first or 8 meV in the second, and that gain is counted. One that runs out of steps may have up to 50 meV left. The size correction (after Kumagai and Oba) uses a static permittivity of 8.0 to 8.5 by axis.", "The remaining notes are on the crystal's structure and ground state.", "r²SCAN puts Cu's and Ag's filled d levels too high, so such a compound's gap is typically 0.6 to 1.1 eV too narrow, and can close."], "caution": "Some of these results are doubtful; see the notes after them.", "structure": {"cell": {"a": 12.223, "b": 5.982, "c": 5.883, "beta": 118.28}, "sites": [["Ag", "4c", 0.1158, 0, 0.8415], ["Al", "4c", 0.1233, 0.489, 0.3775], ["Se", "2a", 0, 0.7069, 0], ["Se", "4c", 0.2539, 0.7348, 0.7204], ["S", "2b", 0, 0.296, 0.5]], "relaxed_in": "r²SCAN", "starting_structure": "a calculated one from the Open Quantum Materials Database"}, "values": {"host_band_gap_eV": 3.13, "stable_charges": [0, -1], "transition_levels": [{"charges": "0/-1", "above_valence_band_eV": 0.25, "below_conduction_band_eV": 2.87}]}, "ground_state": {"method": "r²SCAN", "program": "our DFT code", "energy_above_hull_meV_per_atom": 3, "magnetic_order": "none"}, "notes_on_the_results": {"notes": ["VASP then ran DD-RSH-CAM on three of the defect's structures and on the perfect cell, with the atoms held. Those are the states that were stable in r²SCAN or might become so, and the hybrid hasn't tested any other charge. The valence-band top is the perfect cell's highest level, moved by r²SCAN's step from its k-point to the true top, and the gap of 3.1 eV is DD-RSH-CAM's by our DFT code. DD-RSH-CAM's share of exact exchange falls from 100% at short range to 17% at long range, which is the inverse of the crystal's electronic permittivity, and is half way between at 0.4 Å.", "As the Fermi level rises through the gap, the defect's charge goes from 0 to −1. (0/−1) lies 0.25 eV above the valence-band top and 2.87 eV below the conduction-band bottom. No positive state was found to be stable in the gap.", "Counting from the valence-band top, the study from r²SCAN's energies, in HSE06's gap of 2.5 eV, has (0/−1) shallow, about 0.13 eV from the valence-band top by a hydrogen-like model.", "At a charge of −1, its nearest S (at first 2.55 Å away) moves about 0.1 Å inwards, and its 3 nearest Se (at first 2.65 to 2.69 Å away) move about 0.15 Å inwards. At a charge of 0, with one unpaired electron and 57% of the atoms' spin on one Se, its nearest S (at first 2.55 Å away) moves about 0.1 Å inwards, and its 3 nearest Se (at first 2.65 to 2.69 Å away) move about 0.1 Å inwards.", "At a charge of 0, DD-RSH-CAM leaves a force of 0.9 eV/Å, net of any in the perfect cell, on an atom, so that state might gain up to some tenths of an eV by relaxing.", "These further numbers aren't settled. Another state at a charge of 0 isn't counted, since a carrier has a wide orbital, which in so small a cell gains too much by exchange with itself. If it is counted, then by DD-RSH-CAM's own states, at 0 and −1, (0/−1) lies 0.40 eV above the valence-band top. The energy of so spread a hole depends on the cell. At its one k-point, the perfect crystal's highest filled level lies 0.10 eV below the valence-band top, and the hole gains up to 0.29 eV by exchange with itself."]}, "run_times": {"this_property": ["Our DFT code, r²SCAN DFPT permittivity and Born charges with their ground state (8 atoms, 75 k-points, further k-points of its own for the field's response): 77 s on 4 vCPUs (Intel Xeon 6975P-C).", "Our DFT code, RPA@r²SCAN dielectric matrix at one q-point with its ground state (8 atoms, 4 k-points, 790 empty bands, 150 eV screening cutoff): 17 s on 16 vCPUs (AMD EPYC).", "Our DFT code, DD-RSH-CAM single point (8 atoms, 60 k-points): 64 s on 16 vCPUs (AMD EPYC).", "Our DFT code, DD-RSH-CAM's screened stand-in single point with band energies (8 atoms, 60 k-points, bands at 3 k-points): 92 s on 16 vCPUs (AMD EPYC).", "Our DFT code, r²SCAN single point (8 atoms, 60 k-points): 11 s on 4 vCPUs (AMD EPYC).", "Our DFT code, HSE06 single point with band energies (8 atoms, 60 k-points, bands at 3 k-points): 76 s on 16 vCPUs (AMD EPYC).", "Our DFT code, r²SCAN single point with band energies (8 atoms, 5×5×5 k-mesh, bands at 4 k-points): 15 s on 4 vCPUs (AMD EPYC).", "Our DFT code, r²SCAN DFPT Γ-point phonons, permittivity and Born charges with their ground state (8 atoms, 75 k-points, further k-points of its own for the field's response): 47 s on 16 vCPUs (AMD EPYC).", "pydefect, finite-size charge corrections, 9 runs: 3 s each on 4 vCPUs (AMD EPYC), summing to 27 s.", "Its runs, timed or not, include those on the perfect crystal, and the semilocal search for the defect's structures."]}}